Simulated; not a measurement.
{"formula": "TaV2Ga2", "space_group": "P4/mbm", "property": "relaxed structure and formation energy", "method": {"name": "r²SCAN", "program": "dft", "known_error": "On magnetic metals in our tests, it missed measured formation enthalpies by 0.08 eV per atom and volumes by 2% on average. Its competing phases and elements may have used any of our builds. Put on one zero, their energies agreed within 0.13 meV per atom in nine of ten, but about one magnetic run in fifty ended in another state."}, "notes": ["A learned potential took the relaxation's first steps, and DFT finished it. No distortion of lower symmetry was looked for, except any that an order of spins or orbitals brings, so the crystal may be unstable against one.", "The values with spin–orbit coupling rest on a further run, with no atom moved and the spins started along c. All the others leave it out.", "The hull is built from a list of measured and predicted phases of these elements, in the same method. Most of those were relaxed by a learned potential and then loosely by DFT, which in a few left the potential's cell as it was.", "In our tests the cohesive energies of 22 transition metals missed by 0.4 eV per atom on average, and a compound carries its elements' errors in proportion.", "The states at the Fermi level are averaged over about 0.1 eV.", "The formation energy is relative to bcc Ta, bcc V and α-Ga.", "Our list of phases has no other structure of this formula, so none was compared."], "caution": "Some of these results are doubtful; see the notes after them.", "structure": {"cell": {"a": 6.789, "c": 3.225}, "sites": [["Ta", "2a", 0, 0, 0], ["V", "4h", 0.1751, 0.6751, 0.5], ["Ga", "4g", 0.3738, 0.8738, 0]], "relaxed_in": "r²SCAN", "before_relaxation": {"source": "a calculated one from the Alexandria database", "space_group": "P4/mbm", "cell": {"a": 6.822, "c": 3.235}, "sites": [["Ta", "2a", 0, 0, 0], ["V", "4h", 0.1746, 0.6746, 0.5], ["Ga", "4g", 0.3734, 0.8734, 0]]}}, "values": {"formation_energy_eV_per_atom": -0.248, "energy_above_hull_meV_per_atom": 68, "cohesive_energy_eV_per_atom": 4.84, "band_gap_eV": 0.0, "states_at_fermi_level_per_eV_per_atom": 0.39, "unenhanced_sommerfeld_coefficient_mJ_per_K2_per_mol_of_atoms": 0.91, "density_g_per_cm3": 9.44, "volume_Å3_per_atom": 14.86, "magnetic_order": "antiferromagnetic", "kind_of_order_is_decided_in_this_method": true, "net_moment_μB_per_formula_unit": 0.0, "formation_energy_with_spin_orbit_eV_per_atom": -0.249, "band_gap_with_spin_orbit_eV": 0.0, "states_at_fermi_level_with_spin_orbit_per_eV_per_atom": 0.39, "dimensions_of_bonding": 3, "is_polar": false, "nearest_neighbours_Å": {"Ga–Ga": 2.42, "V–Ga": 2.5, "Ta–Ga": 2.68}, "neighbours": {"Ta": "4 Ga at 2.68 Å, 8 V at 2.98 Å and 2 Ta at 3.23 Å", "V": "6 Ga (2 at 2.50 and 4 at 2.63 Å), 4 Ta at 2.98 Å and 2 V at 3.23 Å", "Ga": "1 Ga at 2.42 Å, 6 V (2 at 2.50 and 4 at 2.63 Å) and 2 Ta at 2.68 Å"}, "lowest_mixture_of_other_formulas": [{"formula": "VGa", "space_group": "P4/mmm", "share_of_atoms": 0.4, "formation_energy_eV_per_atom": -0.301, "structure_is_by_analogy": true}, {"formula": "Ta3Ga2", "space_group": "P4/mbm", "share_of_atoms": 0.333, "formation_energy_eV_per_atom": -0.364, "structure_is_from": "the Materials Project"}, {"formula": "V3Ga", "space_group": "Fm-3m", "share_of_atoms": 0.267, "formation_energy_eV_per_atom": -0.278, "structure_is_from": "our own calculations"}], "energy_above_that_mixture_meV_per_atom": 68}, "notes_on_the_results": {"notes": ["Only some starts reach its moments, and DFT often gives such a metal moments that the real one lacks, so this one's may not be real."]}, "run_times": {"relaxation_and_ground_state": ["The learned potential PET-OMat, first guess at the structure, which DFT may not use (10 atoms): 6 s on 4 vCPUs (Intel Xeon).", "r²SCAN single point, 12 runs: from 7 s (10 atoms, 216 k-points, light settings) to 38 s (20 atoms, 108 k-points, spin-polarised, light settings) on 4 vCPUs (AMD EPYC), summing to 3.9 min.", "r²SCAN single point, 6 runs (spin-polarised): from 13 s (20 atoms, 108 k-points, light settings) to 27 s (10 atoms, 550 k-points) on 16 vCPUs (AMD EPYC), summing to 1.7 min.", "r²SCAN relaxation, 2 runs (10 atoms, 252 k-points, 5 steps): 14 to 20 s each on 4 vCPUs (AMD EPYC).", "r²SCAN relaxation (10 atoms, 252 k-points, spin-polarised, 6 steps): 35 s on 16 vCPUs (AMD EPYC).", "r²SCAN single point with band energies (10 atoms, 550 k-points, bands at 270 k-points, spin-polarised): 52 s on 16 vCPUs (AMD EPYC).", "r²SCAN single point with density of states (10 atoms, 108 k-points, 864-point k-mesh for the density of states, spin-polarised): 24 s on 16 vCPUs (AMD EPYC).", "r²SCAN+SOC single point with density of states (10 atoms, 108 k-points, 864-point k-mesh for the density of states): 64 s on 16 vCPUs (AMD EPYC).", "Together these used 92 vCPU-minutes."]}}